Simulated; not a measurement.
{"formula": "Li2VSiO5", "space_group": "P4/nmm", "property": "effective masses", "method": {"name": "r²SCAN+U without spin–orbit coupling or phonons, as the bare bands' conductivity masses, averaged over each edge's carriers at 300 K", "program": "The DFT code and BoltzTraP2 26.3.1"}, "notes": ["A carrier's mass is the harmonic mean over directions.", "The distance to the next band is the least at one k-point, among the states within 0.1 eV of the edge.", "The masses are averaged over magnetic domains.", "The moments are held in their order, which a real crystal may have lost at 300 K. Another order, even of nearly the same energy, can halve or double a heavy mass.", "These masses can depend strongly on the U, and with the same U two codes differed by a quarter in one of our tests. Real carriers in such a crystal may hop as small polarons, which are left out.", "The remaining notes are on the crystal's structure and ground state.", "r²SCAN+U can choose the wrong magnetic order, or give one to a crystal that really has none.", "A U can give moments to a compound with one d electron that really has none, as it does the metal SrVO₃, and VO₂, whose ions really pair."], "caution": "Some of these results are doubtful; see the notes after them.", "values": {"electron_mass_mₑ": 13, "electron_masses_by_direction_mₑ": {"in the ab plane": 14, "along c": 10}, "electron_density_of_states_mass_mₑ": 11, "effective_density_of_conduction_states_at_300_K_per_cm3": 9.4e+20, "distance_to_the_next_conduction_band_of_its_spin_eV": 0.0, "hole_mass_mₑ": 44, "hole_masses_by_direction_mₑ": {"in the ab plane": 47, "along c": 40}, "hole_density_of_states_mass_mₑ": 25, "effective_density_of_valence_states_at_300_K_per_cm3": 3.2e+21, "distance_to_the_next_valence_band_of_its_spin_eV": 0.0}, "structure": {"origin_choice": 2, "cell": {"a": 6.339, "c": 4.455}, "sites": [["Li", "4d", 0, 0, 0], ["V", "2c", 0.25, 0.25, 0.4164], ["Si", "2b", 0.75, 0.25, 0.5], ["O", "2c", 0.25, 0.25, 0.784], ["O", "8i", 0.25, 0.5438, 0.2814]], "relaxed_in": "r²SCAN+U (U = 1 eV on V)", "starting_structure": "a measured one from the Crystallography Open Database"}, "ground_state": {"method": "r²SCAN+U", "program": "dft", "energy_above_hull_meV_per_atom": 0, "magnetic_order": "antiferromagnetic"}, "notes_on_the_results": {"notes": ["Two bands of one spin meet at the valence top.", "The gap of these bands, 2.27 eV, is well under HSE06's, 3.98, but HSE06 can overstate the gaps of such compounds, so either may be the nearer.", "The magnetic cell is twice as large as the crystal's primitive cell. That folds the bands, so the next band can be the same one, brought from another wavevector."], "on_the_method": {"known_error": "We have no test on magnets or on bands as narrow as its electrons' and holes', whose masses depend strongly on the functional and the U, and whose real carriers often hop as small polarons."}}, "run_times": {"this_property": ["r²SCAN+U single point with band energies, 6 runs (36 atoms, 108 k-points, spin-polarised): from 12 s (bands at 1 k-point) to 1.7 min (bands at 320 k-points) on 16 vCPUs, summing to 4.4 min.", "BoltzTraP2, band interpolation and Boltzmann transport (36 atoms, 14 bands, 155 irreducible k-points): 6 s on 4 vCPUs (Intel Xeon).", "Together these used 71 vCPU-minutes."]}}